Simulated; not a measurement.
{"step": "Co(CO)3(NO)* → Co(CO)3* + NO*", "covered_by": "CH3CH(CH2)CH3*, 2 in the cell, or 2.2 a nm²", "abbreviations": {"CH3CH(CH2)CH3": "isobutyl, C4H9"}, "face": "CoAl(110)", "about": "Part of a network of reactions for the thermal atomic layer deposition of CoAl on itself. The slab was cut from the crystal at rev-vdW-DF2's lattice (a = 2.839 Å), and is 6.2 Å thick, with its lowest 50% of atoms held and Al and Co outermost. It's the face that NiAl and RhAl have lowest in rev-vdW-DF2, and its surface energy is 5% above that of CoAl's own lowest, (210), at the middle of the film's range of chemical potentials. In rev-vdW-DF2's tests of this slab with Cl, CO and an adatom, a finer k-mesh than the energies' moved an energy of adsorption by up to 0.02 eV (0.8%), a wider cell (where the site was the same) by 0.006 eV (0.3%), and more held layers by 0.04 eV (1.9%), where the percentages are of those energies' mean size. The clean slab has no moment in rev-vdW-DF2, but r²SCAN+rVV10 has a magnetic state that is 41 meV an atom lower, which isn't used.", "method": "Plane-wave PAW DFT in our DFT code. rev-vdW-DF2 made the structures and vibrations, from starts that learned potentials proposed, and r²SCAN+rVV10, optB88-vdW and RPBE are single points on those structures. optB88-vdW is close kin to rev-vdW-DF2, so their agreement shows little. RPBE has no dispersion, so it binds large fragments too weakly, to the slab and to each other. A star marks what is adsorbed. Energies are electronic, with no zero-point energy unless they say so. PET-MAD ran with D3 dispersion. The slab is Al32Co32, with its lowest 32 atoms held, in a cell of 0.91 nm² by 25 Å, with a dipole correction. Its k-mesh is 2×2 shifted for structures and 3×3 shifted for energies, which are extrapolated from a Gaussian smearing of 0.2 eV. Each energy had a search for lower electronic states. rev-vdW-DF2's also tested for a magnet, and the other methods have spin only where it found one. In a bond or a structure the slab's atoms are marked (s) and the layer's (l), and z is from the slab's highest atom under the layer alone. Atoms count as bonded within 1.22 times the sum of their covalent radii plus 0.1 Å, and hollows of different stacking aren't told apart. Wavenumbers are with the slab held still, so by the reduced mass the stretch of a bond to one of its atoms is too low, by up to about half where that atom is much the lighter. The layer is held still too, so the stretch of a heavy atom's bond to one of its light atoms can be several times too low. The layer's copies are spectators, and whatever the equation names is added to them. Every structure has that same count, which stay whole on the slab but are arranged anew, and its energy is taken against the layer alone, as its own search arranged it, which needn't be the lowest way. What is added can squeeze the spectators into the rest of a small cell, which can cost more than on a wide face at this coverage. Only a metal atom that is added, bare or in a complex, may bond to spectators, and not if one of its ligands is their like. Any other bond to one counts as another species, and so as another step. Whether such a layer would form, or last at a process's temperature, isn't tested here. Each reactant and product is at its lowest found, in a cell of its own with the whole layer. But Co(CO)3(NO)* was sought by landing the free molecule, so a lower form may lie behind a barrier. A path may pass through such a form, and the values still count from the given one.", "the_layer_alone_in_rev-vdW-DF2": {"copies_by_their_bonds": {"C to 1 Al and 2 Co": 2}}, "search": "The learned potential PET-MAD began 18 scans and 40 guesses with the bonds half made, tried tops in 96 further arrangements of the spectators, and refined the lowest. DFT tried 3 of its lowest paths, and a lower one may exist. Moves between sites, of the spectators too, are taken to be faster than the step.", "known_errors": ["Against 15 barriers of small molecules on Ru, Rh, Ir and NiAl, derived from measurements (three are those of functionals that match molecular beams, one of them RPBE), the mean absolute error was 0.41 eV (46% of the mean size) in rev-vdW-DF2, 0.50 (55%) in r²SCAN+rVV10, 0.35 (39%) in optB88-vdW and 0.16 (18%) in RPBE. On average rev-vdW-DF2 put the 7 from the gas 0.56 eV (77%) too low, the 5 splittings on the surface 0.29 eV (31%) too low and the 3 recombinations 0.28 eV (22%) too high. In rev-vdW-DF2, 29 differences between them of over 0.2 eV (0.87 on average) were 58% off, and 86% had the right sign. So rev-vdW-DF2 missed our pass mark (0.2 eV and 25%, with differences under 50% off and 85% right in sign). RPBE met it. Trends between faces are barely tested. No measured case had a halogen, a precursor or a large ligand, or was on Mo or a silicide.", "In all 26 whole reactions that were checked against tabulated enthalpies (of metal halides, carbonyls and RuO₄), all four methods put the way from the gaseous precursor to the film too far uphill, by a mean 1.6 to 1.9 eV a molecule (47% to 57% of the mean size). Their spread doesn't show this error, and how it's shared among the steps is unknown.", "That check is of clean faces. Among spectators only two values were checked, water's binding among O on Ru and CO's barrier to burning among O on Rh (with 0.44 of a layer, against the measured 0.5), and the mean absolute error was 0.18 eV (20% of the mean size) in rev-vdW-DF2, 0.33 (37%) in r²SCAN+rVV10, 0.18 (21%) in optB88-vdW and 0.27 (30%) in RPBE. These are too few for a pass.", "A lower arrangement may exist. A fragment that is no step's reactant has seldom had such a start.", "Of 161 random states and tops on covered faces, a search twice as long from another seed found one lower by over 0.1 eV for 29 (18%), by 1.12 eV at most, and only a higher one for 25. It found one for 1 of the 2 that had none.", "In 14 random cases with no spin in the narrower cells, VASP's r²SCAN+rVV10 gave the saddles' heights over their two ends within 0.008 eV of this program's on average (1.0% of their mean size), and 0.04 eV at worst."], "outcome": "On the lowest proposed path DFT found no saddle, and its start relaxed straight to the products. The top is no stationary point: DFT relaxed it with its reacting coordinates held where PET-MAD's path was highest, and with springs on any other bond within the adsorbate that was about to part.", "top_above_the_reactants_eV": {"covered": {"rev-vdW-DF2": 0.43, "r²SCAN+rVV10": 0.47, "optB88-vdW": 0.4, "RPBE": 0.62, "range": "0.22 eV, 46% of their mean size (0.07 eV without RPBE)"}}, "top_above_the_free_molecule_eV": {"covered": {"rev-vdW-DF2": -2.47, "r²SCAN+rVV10": -2.9, "optB88-vdW": -2.58, "RPBE": -0.13, "range": "2.77 eV, 137% of their mean size (0.43 eV without RPBE)", "signs": "agree"}, "clean": {"rev-vdW-DF2": -2.73, "r²SCAN+rVV10": -3.12, "optB88-vdW": -2.73, "RPBE": -1.03}}, "entrance": "PET-MAD pressed the molecule through the layer onto the slab and lifted it off in several ways, and DFT relaxed only the highest point of the lowest one or two, with the height of its centre held and springs that keep its bonds from stretching far, which can raise it. A point whose layer then moved by over 0.8 Å is passed over, so the easiest way in may be lower. It lay 6.5 Å from the slab, and at -0.15 eV against the free molecule in rev-vdW-DF2. So no clear barrier over the gas was seen, but the potential may hide one further in. The layer moved by up to 0.3 Å in that relaxation, so a point further in may lie higher.", "rates": {"about": "By transition-state theory, at kT/h over the highest in free energy of the top and the two sides, with no tunnelling, diffusion or count of equivalent paths. Where two fragments meet, a constant is per site, and is to be multiplied by both coverages. The adsorbate's atoms vibrate harmonically on a rigid slab, with imaginary modes and those under 50 cm⁻¹ raised to that, which understates the entropy of what is loosely bound. They leave out the layer's own vibrations and the entropy of its arrangements. The products apart have no energy here, so no rise to them is counted.", "°C": [200, 300, 400], "forward": {"rev-vdW-DF2_zero_point_change_to_the_top_eV": -0.03, "rev-vdW-DF2_prefactor_over_the_top_at_300_°C_per_s": "1.2e+12", "log10_rate_constant_per_s": {"rev-vdW-DF2": [7.9, 8.6, 9.1], "r²SCAN+rVV10": [7.4, 8.3, 8.8], "optB88-vdW": [8.2, 8.9, 9.4], "RPBE": [5.8, 6.9, 7.7], "range": [2.4, 2.0, 1.7], "range_without_RPBE": [0.8, 0.6, 0.6]}}, "from_the_gas": {"about": "Of an ideal gas that is trapped at every collision, and then either leaves or takes this step, on 15 sites a nm². It assumes a free way to where the path begins, which may be a ready hole in the layer, so the real chance may be orders of magnitude lower.", "collisions_per_site_and_s_at_10_Pa": [6100.0, 5600.0, 5100.0], "log10_chance_per_collision_if_the_way_in_is_free": {"rev-vdW-DF2": [0.0, 0.0, 0.0], "r²SCAN+rVV10": [0.0, 0.0, 0.0], "optB88-vdW": [0.0, 0.0, 0.0], "RPBE": [-5.9, -6.2, -6.3], "range": [5.9, 6.2, 6.3], "range_without_RPBE": [0.0, 0.0, 0.0]}}}, "in_rev-vdW-DF2": {"apart": {"Co(CO)3(NO)*": "Co to 2 Al and 2 Co; C to 1 Al and 1 Co; O to 1 Al (×2); N to 1 Al and 1 Co"}, "along_the_path": {"top": {"eV_against_the_top_on_the_structures_mesh": 0.0, "parting_Co1–N8_Å": 2.75, "bonded": "Co to 1 Al and 2 Co; C to 1 Co (×2); N to 2 Al and 1 Co; O to 1 Co"}, "after": {"eV_against_the_top_on_the_structures_mesh": -0.05, "parting_Co1–N8_Å": 3.06, "bonded": "Co to 2 Al and 2 Co; C to 1 Co (×2); N to 2 Al and 1 Co; O to 1 Co"}}, "at_the_top": {"bonds_to_the_slab_Å": {"Co1–Al(s)": [2.39], "Co1–Co(s)": [2.42, 2.45], "C4–Co(s)": [1.92], "C6–Co(s)": [1.89], "N8–Co(s)": [1.9], "N8–Al(s)": [2.0, 2.06], "O9–Co(s)": [2.0]}, "own_bonds_Å": {"Co1–C2": 1.75, "C2–O3": 1.16, "Co1–C4": 1.85, "C4–O5": 1.19, "Co1–C6": 1.86, "C6–O7": 1.2, "N8–O9": 1.32}, "bader_charge_e": -2.4, "bader_charges_e": {"Co1": 0.16, "C2": 0.92, "O3": -1.12, "C4": 0.64, "O5": -1.13, "C6": 0.63, "O7": -1.14, "N8": -0.82, "O9": -0.53}, "work_function_eV": {"the_layer_alone": 3.95, "with_it": 5.03}, "wavenumbers_cm-1": "48 64 72 86 124 134 189 200 223 230 251 288 374 393 417 422 432 444 470 475 487 537 549 1021 1696 1728 1986", "to_the_nearest_spectators_Å": ["O9–H(l) 2.13", "O7–H(l) 2.44"], "structure_Å": "Co1 0.00 0.00 1.82; C2 0.53 -0.37 3.45; O3 0.90 -0.65 4.51; C4 0.38 1.81 1.89; O5 0.45 2.69 2.68; C6 -1.51 -1.10 1.85; O7 -2.19 -1.58 2.71; N8 1.00 -2.48 1.22; O9 1.93 -3.17 1.85; Al(s) 1.29 -0.85 -0.01; Co(s) 0.45 1.52 0.00; Co(s) -1.36 -0.87 -0.02; Al(s) -0.45 -3.17 0.03; Co(s) 2.10 -3.24 -0.13; H(l) 3.59 -1.85 2.01; H(l) -3.27 -3.51 1.68"}}, "notes": ["The clean face's top is no saddle."], "doubts": ["Some of these results are doubtful; see the notes after them."], "notes_on_the_results": {"doubts": ["In rev-vdW-DF2 3 of 5 starts of Co(CO)3(NO)* didn't stay as they were. The lowest of those became CoN(CO)2* + CO* + O*, 2.78 eV below the given state, which may be short-lived.", "On PET-MAD 9 of 56 starts of Co(CO)3(NO)* broke up, so it may split where it reaches the slab, as most of those starts put it in a ready hole in the layer. Its state is only the lowest that stayed whole.", "The clean face's top had the program's warning on its electronic state: unconfirmed nonmagnetic state."]}, "run_times": ["a search for a fragment's layers with the learned potential PET-MAD (142 atoms): 4,165 s on 16 vCPUs (AMD EPYC).", "anneals by molecular dynamics, and relaxations with a learned potential, and not DFT (90 atoms): 176 s on one shared H100.", "relaxations with a learned potential, and not DFT (90 atoms): 3 s on one shared H100.", "rev-vdW-DF2 relaxation of a slab in our DFT code, 5 runs (90 atoms): 65 to 200 s each on 16 vCPUs (AMD EPYC).", "rev-vdW-DF2 single point on a slab in our DFT code, with a search for lower electronic states, 3 runs (90 to 99 atoms): 23 to 618 s each on 16 vCPUs (AMD EPYC, Intel Xeon).", "a search for a fragment's poses with the learned potential PET-MAD (73 atoms): 1,857 s on 16 vCPUs (AMD EPYC).", "a search for a step's saddles with the learned potential PET-MAD, 2 runs (73 to 99 atoms): 1,372 to 2,742 s each on 16 vCPUs (AMD EPYC).", "a search for a fragment's poses among spectators with the learned potential PET-MAD (99 atoms): 1,095 s on 16 vCPUs (AMD EPYC).", "rev-vdW-DF2 search for a saddle and its ends in our DFT code, with the learned potential PET-MAD choosing the steps (99 atoms): 1,085 s on 16 vCPUs (AMD EPYC).", "r²SCAN+rVV10 single point on a slab in our DFT code, with a search for lower electronic states, 2 runs (90 to 99 atoms): 118 to 162 s each on 16 vCPUs (AMD EPYC, Intel Xeon).", "optB88-vdW single point on a slab in our DFT code, with a search for lower electronic states, 2 runs (90 to 99 atoms): 44 to 81 s each on 16 vCPUs (AMD EPYC, Intel Xeon).", "RPBE single point on a slab in our DFT code, with a search for lower electronic states, 2 runs (90 to 99 atoms): 25 to 32 s each on 16 vCPUs (AMD EPYC).", "rev-vdW-DF2 force constants of an adsorbate by finite differences in our DFT code, 2 runs (99 atoms): 214 to 543 s each on 16 vCPUs (AMD EPYC, Intel Xeon)."]}